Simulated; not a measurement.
{"formula": "Cu2SiS3", "space_group": "Cc", "property": "second-order optical susceptibility", "method": {"name": "r²SCAN perturbation theory to third order, for the electrons at low frequency with the ions held", "program": "The DFT code, with our own scripts for the figures over directions", "known_error": "In our tests on 17 crystals with gaps over 1.5 eV in r²SCAN, a main entry was typically 15% from the one measured with infrared light and at worst 3 times it, in NaNO₂, and small entries were far rougher."}, "notes": ["The response has local fields but no excitons, and keeps r²SCAN's own gap, which is about 1.6 eV on its k-mesh, though a mesh can miss the band edges.", "d is half of χ⁽²⁾, in Voigt's notation with x along a, y along b and z normal to both. Symmetry, and Kleinman's at low frequency, gives the entries that aren't listed, and all change sign in the inverted crystal.", "A powder's d is Kurtz and Perry's root mean square over orientations, which ignores phase matching. The largest d is a size, without its sign.", "Copper's filled 3d levels lie too high in r²SCAN, which often makes the gap far too narrow, so the electrons' response may be several times too large.", "The remaining notes are on the crystal's structure and ground state.", "A crystal with this formula and space group has been made, but this one began from another, predicted structure, and needn't have the same arrangement of atoms.", "r²SCAN puts Cu's and Ag's filled d levels too high, so such a compound's gap is typically 0.6 to 1.1 eV too narrow, and can close."], "caution": "The crystal's structure or ground state is in some doubt; see the notes after the results.", "structure": {"cell": {"a": 6.308, "b": 11.103, "c": 6.289, "beta": 71.7}, "sites": [["Cu", "4a", -0.0003, 0.0874, -0.0027], ["Cu", "4a", 0, 0.2549, 0.5], ["Si", "4a", 0.0215, 0.4152, 0.9771], ["S", "4a", 0.3716, 0.4158, 0.8803], ["S", "4a", 0.3868, 0.0757, 0.8526], ["S", "4a", 0.3821, 0.2387, 0.3797]], "relaxed_in": "r²SCAN", "starting_structure": "a calculated one from the Open Quantum Materials Database"}, "values": {"powder_d_pm_per_V": 22.6, "largest_d_with_pump_and_harmonic_polarised_alike_pm_per_V": 35.6, "light_polarised_for_that_d": "at θ = 48° from z and φ = 61° from x", "d_pm_per_V": {"d33": -24.1, "d32": -18.1, "d12": -15.7, "d11": 13.0, "d13": -9.04, "d31": -7.85}, "refractive_indices_for_light_polarised": {"at θ = 76° from z and φ = 180° from x": 2.77, "along b": 2.806, "at θ = 14° from z and φ = 0° from x": 2.85}, "miller_ratio_pm_per_V": 0.069}, "ground_state": {"method": "r²SCAN", "program": "dft", "energy_above_hull_meV_per_atom": 6, "magnetic_order": "none"}, "notes_on_the_results": {"notes": ["Miller's ratio is the powder's d over the cube of the mean linear susceptibility. The run bounds its own numerical error at 0.05 pm/V in an entry of d.", "The remaining notes are on the crystal's structure and ground state.", "The crystal's relaxation moved far from the starting structure."]}, "run_times": {"this_property": ["r²SCAN DFPT Raman tensors and χ⁽²⁾ with their ground state (12 atoms, 4×4×4 k-mesh, 6×6×6 k-mesh for the density and further k-points of its own for the field's response): 14 min on 16 vCPUs (Intel Xeon)."]}}